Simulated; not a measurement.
{"formula": "Rb2PbZr3O8", "space_group": "R3m", "property": "spin–orbit splittings at the band edges", "method": {"name": "r²SCAN with spin–orbit coupling", "program": "dft", "known_error": "In our tests on 11 semiconductors with no atom heavier than tellurium, r²SCAN's split-off energies were typically 5% under the measured ones (in Carrier and Wei, arXiv:cond-mat/0403409), while its gaps are usually too narrow, and its spin splittings have had only one test against measurement (Sakano et al., arXiv:1205.3005)."}, "notes": ["The bands, and so the gap, were made self-consistent with spin–orbit coupling, with no atom moved.", "Coordinates of k are in the reciprocal axes of the conventional cell.", "The remaining notes are on the crystal's structure and ground state.", "The gap in r²SCAN is typically 20 to 30% too narrow, by our tests.", "With spin–orbit coupling a gap in r²SCAN is usually too narrow, so it needn't be nearer the real one than the gap without."], "structure": {"cell": {"a": 6.508, "c": 20.441}, "sites": [["Rb", "3a", 0, 0, 0], ["Rb", "3a", 0, 0, 0.3654], ["Pb", "3a", 0, 0, 0.6029], ["Zr", "9b", 0.1696, 0.8304, 0.8308], ["O", "3a", 0, 0, 0.2206], ["O", "3a", 0, 0, 0.7841], ["O", "9b", 0.1469, 0.8531, 0.1142], ["O", "9b", 0.1766, 0.8234, 0.5541]], "relaxed_in": "r²SCAN", "starting_structure": "a calculated one from the Alexandria database"}, "values": {"r²SCAN_gap_without_the_coupling_eV": 4.14, "r²SCAN_gap_with_the_coupling_eV": 3.94, "valence_top_at": "near k = (0, 0.24, 1.49)", "conduction_bottom_at": "near k = (0.01, 0, 1.49)", "valence_spin_splitting_meV": 4, "conduction_spin_splitting_meV": 5, "conduction_spin_splitting_coefficient_α_eV_Å": 0.17}, "ground_state": {"method": "r²SCAN", "program": "dft", "energy_above_hull_meV_per_atom": 61, "magnetic_order": "none"}, "notes_on_the_results": {"notes": ["Without the coupling, neither edge is a threefold level that lies clear of the other bands, so no split-off energy is given.", "Spins at the valence edge: the band's two branches lie 4.3 meV apart. The edge is a valley away from the k-points at which time reversal makes them meet, so it has no linear coefficient.", "Spins at the conduction edge: the band's two branches lie 5.2 meV apart. The edge lies 0.016 Å⁻¹ from the zone-boundary point k = (0, 0, 1.5), where time reversal makes them meet, and 1.5 meV lower than the band there. Near that point they part by 2αk, with a linear coefficient α of 0.17 eV Å across [0 0 1] and next to nothing along it. The spins circle round the point at right angles to k, in Rashba's pattern. Their component along any one axis makes up at most 50% of their squared length, with each direction of k weighted by its splitting squared. Rashba's pattern makes up 100% of the spins' squared length, with the same weights."]}, "run_times": {"this_property": ["r²SCAN+SOC single point with band energies (14 atoms, 50 k-points, with a search for the band edges over many further k-points): 37 s on 16 vCPUs (Intel Xeon)."]}}